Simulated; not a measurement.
{"formula": "V0.75Ti0.25O2", "space_group": "C2/m", "property": "random alloy", "of": {"alloy": "V1-xTixO2", "x": 0.25}, "method": {"name": "r²SCAN+U (U = 1 eV on V and 1.4 eV on Ti) on a special quasirandom cell of 60 atoms, at 0 K and without the entropy of mixing; the gap is HSE06's without spin–orbit coupling, from that cell's highest filled level to its lowest empty one", "program": "The DFT code, and icet 4.0 for the arrangement", "known_error": "In our tests on seven magnetic oxides of Ti or V, HSE06's gap was 0.9 to 2.2 eV wider than the measured one."}, "notes": ["The gap is that of one small arrangement, whose outermost levels may lie on a few atoms, so it can differ in a larger cell.", "HSE06 can hold up the moments of an open d shell, and open a false gap in a compound that is really a metal, or make a real gap far too wide.", "r²SCAN+U can choose the wrong magnetic order for an end member, or give one to a crystal that really has none.", "The distances are means over each shared site's 1 or 6 nearest atoms.", "Ti is spread evenly over 2 kinds of site, though real atoms may prefer one.", "The formation energy is relative to V's fitted energy, Ti's fitted energy and O₂'s fitted energy.", "The TiO₂ on the hull lies 8 meV per atom below its usual form, which is in space group P4_2/mnm (COD 9001681)."], "caution": "Some of these results are doubtful; see the notes after them.", "values": {"band_gap_eV": 1.92, "mixing_energy_meV_per_atom": 4.8, "interaction_parameter_eV_per_shared_site": 0.077, "formation_energy_eV_per_atom": -2.662, "net_spin_moment_μB_per_atom": 0.25, "mean_sizes_of_spin_moments_in_atomic_spheres_μB": {"V": 0.78}, "density_g_per_cm3": 3.93, "volume_Å3_per_atom": 11.56, "volume_above_vegards_law_percent": 0.4, "mean_nearest_neighbour_distances_Å": {"V–O": 1.9, "Ti–O": 1.92}}, "structure": {"cell": {"a": 12.122, "b": 3.703, "c": 6.458, "beta": 106.82}, "sites": [[{"V": 0.75, "Ti": 0.25}, "4i", 0.1005, 0, 0.1942], [{"V": 0.75, "Ti": 0.25}, "4i", 0.195, 0, 0.7753], ["O", "4i", 0.0573, 0, 0.8696], ["O", "4i", 0.1354, 0, 0.5058], ["O", "4i", 0.263, 0, 0.1524], ["O", "4i", 0.3641, 0, 0.7942]], "relaxed_in": "r²SCAN+U", "starting_structure": "one between the relaxed VO2 and TiO2, both begun in the structure of VO2, which is a measured one from the Crystallography Open Database"}, "ground_state": {"method": "r²SCAN+U", "program": "dft", "energy_above_hull_meV_per_atom": 12}, "notes_on_the_results": {"notes": ["By a learned potential, VO2 would distort in this structure and gain 1 meV per atom. Its energy and volume leave that out, while the alloy's cell was free to distort, so the mixing energy may be too low, and the departure from Vegard's law may be the distortion's.", "Among measured and predicted phases the hull is of VO2 (P2_1/c) and TiO2 (I4_1/amd), and lies 7 meV per atom below the end members in this structure, from which the mixing energy is taken.", "The cell's spins were started in the ferromagnetic order that was found for VO2, with its ions' orbitals filled as in the end members. No other start was tried, so a lower state may exist, and a real alloy's spins may be disordered. The mixing energy is taken from each end member's own lowest state, which for TiO2 has no moments.", "A U can give moments to a compound with one d electron that really has none, as it does the metal SrVO₃, and VO₂, whose ions really pair. An end member here has similarly small moments, so the alloy's values may share that doubt.", "The structure is the supercell's average, in VO2's symmetry, and the atoms lie up to 0.11 Å from its sites. A learned potential took the relaxation's first steps, and DFT finished it.", "Another structure of this formula, one from the Materials Project in space group Cm, lies 14 meV per atom above the crystal."]}, "run_times": {"this_property": ["r²SCAN+U single point, 33 runs (spin-polarised): from 4 s (12 atoms, 72 k-points) to 90 s (24 atoms, 384 k-points) on 16 vCPUs, summing to 14 min.", "r²SCAN+U single point, 10 runs (12 atoms): from 8 s (36 k-points, spin-polarised, light settings) to 39 s (72 k-points, spin-polarised) on 4 vCPUs, summing to 2.6 min.", "r²SCAN+U search for the lowest filling of the orbitals, 3 runs (12 atoms, 16 k-points, spin-polarised, light settings): 6 to 44 s each on 4 vCPUs (AMD EPYC), summing to 91 s.", "r²SCAN+U relaxation, 3 runs (12 atoms, spin-polarised): from 38 s (120 k-points, 8 steps) to 92 s (128 k-points, 15 steps) on 4 vCPUs (AMD EPYC), summing to 3.5 min.", "r²SCAN+U relaxation (12 atoms, 756 k-points, spin-polarised, 6 steps): 7 s on one H100 GPU.", "r²SCAN+U relaxation, 5 runs (spin-polarised): from 44 s (12 atoms, 768 k-points, 5 steps) to 94 s (24 atoms, 80 k-points, 13 steps) on 16 vCPUs (AMD EPYC), summing to 6.0 min.", "r²SCAN+U single point with band energies, 2 runs (12 atoms, 768 k-points, spin-polarised): 29 s (bands at 11 k-points) and 41 s (bands at 463 k-points) on 16 vCPUs (AMD EPYC).", "r²SCAN+U single point with band energies (12 atoms, 768 k-points, bands at 62 k-points, spin-polarised): 80 s on 4 vCPUs (AMD EPYC 9R45).", "The learned potential PET-MAD, first guess at the structure, which DFT may not use (12 atoms): 19 s on 4 vCPUs (Intel Xeon).", "r²SCAN+U single point, 3 runs (12 atoms): from 10 s (72 k-points, spin-polarised) to 17 s (270 k-points) on 4 vCPUs, summing to 43 s.", "r²SCAN+U single point (60 atoms, 144 k-points, spin-polarised): 24 min on 16 vCPUs (AMD EPYC).", "r²SCAN+U relaxation, 2 runs (12 atoms, 6 steps): 13 s (36 k-points) and 16 s (72 k-points) on 4 vCPUs (Intel Xeon).", "r²SCAN+U relaxation (60 atoms, 64 k-points, spin-polarised, 5 steps): 16 min on 16 vCPUs (AMD EPYC).", "r²SCAN+U single point with band energies, 3 runs: from 8 s (12 atoms, 270 k-points, bands at 142 k-points) to 30 min (60 atoms, 144 k-points, bands at 143 k-points, spin-polarised) on 16 vCPUs (AMD EPYC), summing to 60 min.", "r²SCAN+U single point with band energies, 2 runs (12 atoms, 270 k-points): 20 s (bands at 26 k-points) and 21 s (bands at 31 k-points) on 4 vCPUs (Intel Xeon).", "The learned potential PET-OMat, relaxations of the shaken end members, with the choice of their supercell (60 atoms): 27 s on 4 vCPUs (Intel Xeon).", "icet and the learned potential PET-OMat, search for a special quasirandom structure, and its relaxation to start DFT from (60 atoms): 29 s on 4 vCPUs (Intel Xeon).", "r²SCAN+U relaxation, unconverged (60 atoms, 64 k-points, spin-polarised, 6 steps): 20 min on 16 vCPUs (AMD EPYC).", "HSE06 single point with band energies (60 atoms, 12 k-points, bands at 5 k-points, spin-polarised): 3.3 min on 32 vCPUs (AMD EPYC).", "Together these used 40 vCPU-hours and 7 s of an H100.", "Its runs, timed or not, include those on its pure end members."]}}